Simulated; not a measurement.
{"formula": "SnCl4·5H2O", "space_group": "C2/c", "property": "band gap under pressure", "method": {"name": "r²SCAN+rVV10, from cells of slightly less and more volume with the shape and atoms relaxed, at 0 K", "program": "dft", "known_error": "In our tests of r²SCAN on nine mostly stiff crystals without moments, the gap's dE/d ln V was on average 1.0 eV from the measured one and its dE/dP 7 meV per GPa, though a soft crystal's error per GPa can be many times that."}, "notes": ["Its molecules, chains or layers are only weakly bound to one another, so the modulus, and any slope per GPa, is rough.", "The slopes leave out spin–orbit coupling, which can change them.", "The remaining notes are on the crystal's structure and ground state.", "In a crystal of molecules, the gap in r²SCAN+rVV10 was typically 35 to 45% narrower than by G₀W₀ in our tests."], "caution": "Some of these results are doubtful; see the notes after them.", "structure": {"cell": {"a": 12.274, "b": 9.69, "c": 8.51, "beta": 105.08}, "sites": [["Sn", "4e", 0, 0.2407, 0.25], ["O", "4e", 0, 0.6858, 0.25], ["O", "8f", 0.0795, 0.0725, 0.3917], ["O", "8f", 0.1434, 0.1145, 0.7094], ["H", "8f", 0.0301, 0.3749, 0.8417], ["H", "8f", 0.0964, 0.1948, 0.7221], ["H", "8f", 0.1125, 0.0805, 0.5118], ["H", "8f", 0.116, 0.002, 0.3366], ["H", "8f", 0.2207, 0.1475, 0.747], ["Cl", "8f", 0.115, 0.4023, 0.437], ["Cl", "8f", 0.14, 0.2243, 0.0969]], "relaxed_in": "r²SCAN+rVV10", "starting_structure": "a measured one from the Crystallography Open Database"}, "values": {"gap_slope_with_pressure_meV_per_GPa": 46.8, "gap_slope_with_log_volume_eV": -0.87, "least_direct_gap_slope_with_log_volume_eV": -0.86, "hydrostatic_bulk_modulus_GPa": 18.5}, "ground_state": {"method": "r²SCAN+rVV10", "program": "dft", "energy_above_hull_meV_per_atom": 0, "band_gap_eV": 3.97, "band_gap_with_spin_orbit_eV": 3.97, "magnetic_order": "none"}, "notes_on_the_results": {"notes": ["With 2% less and more volume (steps of 0.02 in ln V), and the shape and atoms relaxed, the pressure changes by +0.40 and −0.34 GPa, which is a bulk modulus of 18.5 GPa. Each 1% of volume changes a by 0.42%, b by 0.33% and c by 0.22%, and the angles too.", "The r²SCAN+rVV10 gap changes by +18 meV when squeezed and by −17 meV when stretched, so dE/d ln V is −0.87 eV and dE/dP is 46.8 meV per GPa.", "The least direct gap changes by +18 meV when squeezed and by −17 meV when stretched, so its dE/d ln V is −0.86 eV and its dE/dP is 46.6 meV per GPa.", "A slope of under 1 eV in the volume is within the method's error, so even its sign is unsure."]}, "run_times": {"this_property": ["r²SCAN+rVV10 relaxation in a fixed cell, 9 runs (40 atoms, 84 k-points): from 13 s (1 step) to 60 s (6 steps) on 16 vCPUs, summing to 4.0 min.", "r²SCAN+rVV10 single point with band energies, 3 runs (40 atoms, bands at 52 k-points): from 18 s (24 k-points) to 23 s (18 k-points) on 16 vCPUs (Intel Xeon), summing to 60 s.", "Together these used 79 vCPU-minutes."]}}